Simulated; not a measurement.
{"formula": "Ca6Bi2AsP", "space_group": "P2_1/c", "property": "point defect", "of": {"defect": "As vacancy"}, "method": {"name": "HSE06 supercell at one k-point, with the atoms held where r²SCAN+rVV10 left them after a search in PBEsol, and corrected for its size", "program": "VASP 6.6.1, with our DFT code for the band gap and the permittivities, and pydefect 0.10.1 for the correction", "known_error": "Seven anion vacancies' levels were 0.5 eV from measured ones on average."}, "notes": ["Charges from +3 to −1 were calculated, in a supercell of 60 atoms whose images lie 10.9 Å apart. There, at one mean-value k-point, away from Γ, VASP relaxed eleven defect structures with PBEsol, and then, with r²SCAN+rVV10, the best at each charge that the defect held. A relaxation stops, often at its first step in the second functional, once it is predicted to gain under 4 meV more in the first or 8 meV in the second, and that gain is counted. One that runs out of steps may have up to 50 meV left. The size correction (after Kumagai and Oba) uses a static permittivity of 17 to 25 by axis.", "A shallow level's depth isn't the hybrid's own, since the model takes its mass and permittivity from the study in r²SCAN.", "The remaining notes are on the crystal's structure and ground state.", "Without spin–orbit coupling, the gap in r²SCAN+rVV10 of a compound of Pb, Bi or Po can be far wider than the real one, as it is in PbTe and Bi₂Te₃.", "With spin–orbit coupling a gap in r²SCAN+rVV10 is usually too narrow, so it needn't be nearer the real one than the gap without."], "caution": "Some of these results are doubtful; see the notes after them.", "structure": {"cell": {"a": 7.514, "b": 7.875, "c": 13.065, "beta": 125.12}, "sites": [["Ca", "4e", 0.1447, 0.0444, 0.2525], ["Ca", "4e", 0.2504, 0.6944, 0.054], ["Ca", "4e", 0.3635, 0.1993, 0.0547], ["Bi", "4e", 0.2678, 0.0653, 0.7499], ["As", "2a", 0, 0, 0], ["P", "2d", 0.5, 0, 0.5]], "relaxed_in": "r²SCAN+rVV10", "starting_structure": "a calculated one from the Alexandria database"}, "values": {"host_band_gap_eV": 1.37, "stable_charges": [2, 1, 0], "transition_levels": [{"charges": "+2/+1", "above_valence_band_eV": 0.63, "below_conduction_band_eV": 0.73}, {"charges": "+1/0", "above_valence_band_eV": 1.37, "below_conduction_band_eV": 0.0, "kind": "shallow donor"}]}, "ground_state": {"method": "r²SCAN+rVV10", "program": "our DFT code", "energy_above_hull_meV_per_atom": 6, "magnetic_order": "none"}, "notes_on_the_results": {"notes": ["VASP then ran HSE06 on five of the defect's structures and on the perfect cell, with the atoms held. Those are the states that were stable in r²SCAN or might become so, and the hybrid hasn't tested any other charge. The valence-band top is the perfect cell's highest level, moved by r²SCAN's step from its k-point to the true top, and the gap of 1.4 eV is HSE06's by our DFT code. These values leave out spin–orbit coupling, which narrows the ground state's gap by 0.28 eV.", "As the Fermi level rises through the gap, the defect's charge goes from +2 to +1, then 0. (+2/+1) lies 0.63 eV above the valence-band top and 0.73 eV below the conduction-band bottom. (+1/0) is shallow: no deeper state of its electron was found, and a hydrogen-like model with a calculated band mass of 0.26 free-electron masses binds it by under 0.01 eV. No negative state was found to be stable in the gap (though the crossing (+1/−1) lies only 0.30 eV inside the conduction band).", "Counting from the valence-band top, the study from r²SCAN+rVV10's energies, in the same gap, has (+2/+1) at 0.68 eV; (+1/0) shallow, under 0.01 eV from the conduction-band bottom by a hydrogen-like model.", "At a charge of +2, with one unpaired electron, its 6 nearest Ca (at first 2.84 to 2.88 Å away) move by under 0.05 Å on average. At a charge of +1, its 6 nearest Ca (at first 2.84 to 2.88 Å away) move about 0.05 Å inwards.", "No search was made for a distortion that traps its electron on the host's atoms, and one so light is taken to stay free."]}, "run_times": {"this_property": ["Our DFT code, r²SCAN single point (20 atoms, 18 k-points): 19 s on 4 vCPUs (AMD EPYC).", "Our DFT code, r²SCAN single point (20 atoms, 72 k-points): 20 s on 16 vCPUs (AMD EPYC).", "Our DFT code, r²SCAN single point with band energies (20 atoms, 18 k-points, bands at 53 k-points): 23 s on 16 vCPUs (AMD EPYC).", "Our DFT code, r²SCAN single point with band energies (20 atoms, 18 k-points, bands at 5 k-points): 26 s on 4 vCPUs (AMD EPYC).", "Our DFT code, HSE06 single point (20 atoms, 24 k-points): 3.4 min on 32 vCPUs (Intel Xeon).", "Our DFT code, r²SCAN single point with band energies (20 atoms, 36 k-points, bands at 4 k-points): 7 s on 16 vCPUs (AMD EPYC).", "Our DFT code, r²SCAN DFPT Γ-point phonons, permittivity and Born charges with their ground state (20 atoms, 36 k-points, further k-points of its own for the field's response): 4.8 min on 16 vCPUs (Intel Xeon).", "pydefect, finite-size charge corrections, 16 runs: 1 to 2 s each on 4 vCPUs (AMD EPYC), summing to 30 s.", "Its runs, timed or not, include those on the perfect crystal, and the semilocal search for the defect's structures."]}}